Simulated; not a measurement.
{"formula": "Ca2Zn3In", "space_group": "Cm", "property": "optical response and colour of a metal", "method": {"name": "r²SCAN", "program": "dft", "known_error": "In our tests on 21 metals, its reflectance near 633 nm missed the measured one by 4 percentage points in the median, but by 19 to 28 in copper, TiN and AuAl₂, and in an earlier test by 38 in VN."}, "notes": ["The spectrum is that of independent particles, without local fields or spin–orbit coupling. The free electrons' damping isn't calculated, but taken as 0.1 eV. The transitions between bands are smeared by 0.1 eV, and their lifetimes, which would smooth peaks and dips, are left out.", "A reflectance is a flat surface's at normal incidence, and the colour is that of its mirror reflection in daylight. They and ε are means over polarisations. The film is free-standing and has that mean ε, and the sunlight is AM1.5G. The sphere is far smaller than the wavelength, and a value for a range is a mean over photon energy. The dip is the lowest clear local minimum from 390 to 750 nm, and its place is only rough.", "The lowest plasmon is taken as the first energy at which ε₁ rises through zero with an ε₂ under 2, or under 5 if that zero is sharp. The strongest peak of energy loss can lie far higher. Over 8 eV ε₁ often grazes zero, so the plasmon can be many eV wide, and another zero could have counted. Its energy hasn't been tested against measurement."], "values": {"unscreened_plasma_energy_of_free_electrons_eV": 4.24, "least_unscreened_plasma_energy_over_polarisations_eV": 3.4, "polarisation_of_plasmon_and_onset": "in the direction in which the crystal conducts best", "lowest_plasmon_eV": 11.9, "interband_onset_eV": null, "reflectance_percent": {"450 nm": 59, "550 nm": 67, "633 nm": 67, "650 nm": 66}, "permittivity_at_633_nm": {"ε1": -11, "ε2": 24}, "dip_in_reflectance": {"wavelength_nm": 720, "reflectance_percent": 63}, "interband_ε2": {"0.5 eV": 52, "0.75 eV": 43, "1 eV": 43, "1.25 eV": 28, "1.5 eV": 28, "2 eV": 22, "3 eV": 7.7, "5 eV": 4.7}, "plasmonic_quality_−ε1/ε2_at_633_nm": 0.48, "colour_CIELAB": {"L*": 85, "a*": -1, "b*": 6, "C*": 6}, "sunlight_absorbed_by_an_opaque_piece_percent": 35, "daylight_through_a_10_nm_film_percent": 25, "width_of_hyperbolic_range_eV": 0.0, "absorption_of_a_small_sphere_in_water_um2_per_um3": {"400 to 700 nm": 21, "700 to 1350 nm": 4.6}, "mean_interband_ε2_from_800_to_2500_nm": 38}, "structure": {"cell": {"a": 10.709, "b": 4.577, "c": 7.409, "beta": 132.61}, "sites": [["Ca", "2a", 0, 0, 0], ["Ca", "2a", 0.091, 0, 0.5953], ["Zn", "2a", 0.3699, 0, 0.1823], ["Zn", "2a", 0.3948, 0, 0.5985], ["Zn", "2a", 0.7101, 0, 0.0149], ["In", "2a", 0.7088, 0, 0.4044]], "relaxed_in": "r²SCAN", "starting_structure": "a guess, made by putting other elements into another crystal's structure, and relaxing or resizing it with learned potentials"}, "ground_state": {"method": "r²SCAN", "program": "dft", "energy_above_hull_meV_per_atom": 7, "magnetic_order": "none"}, "notes_on_the_results": {"notes": ["The free electrons' plasma energy is 4.24 eV (4.8 along b, 4.4 perpendicular to the bc plane and 3.4 along c). The plasmon is given for light polarised in the direction in which the crystal conducts best. With the transitions between bands, the lowest plasmon lies at 11.90 eV, where that polarisation's ε₁ rises through zero and ε₂, with the free electrons' part, is 0.36.", "Up to 8 eV, the mean ε₂ of the transitions between bands has a local peak of 52 at 0.5 eV. For light polarised in the direction in which the crystal conducts best, the ε₂ of the transitions between bands is already over 1 at 0.3 eV, the lowest energy that is looked at, so no onset is given. A clear window, in which it stays under 1 just above the plasmon, is looked for only where the plasmon lies under 5 eV.", "At 633 nm, depending on the polarisation, the reflectance runs from 64 to 69%, a contrast of 5 points.", "The absorption of a small sphere of it in water has no strong, clear peak between 0.5 and 5 eV, but rises to 110 μm² per μm³ by 5 eV. The sphere's plasmon needs ε₁ near −3.5 and a small ε₂.", "From 0.87 eV to 1.55 eV, ε₁ is negative for one polarisation and positive for another. But to count as hyperbolic it has to be larger in size than ε₂ in both, and no such range is 0.05 eV wide. Within that stretch it comes nearest at 1.12 eV, where ε is −23 + 34i along b and 6.7 + 30i at 10° from c."]}, "run_times": {"this_property": ["r²SCAN single point with independent-particle optics (6 atoms, 480 k-points, 240-point k-mesh for the optics, 85 bands, k·p interpolation between the k-points): 1.8 min on 4 vCPUs (AMD EPYC)."]}}